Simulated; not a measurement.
{"subject": "A step of wet etching: the In–As bond of In(OH)₂(H₂O)–AsH₂, attacked in water by OH⁻, with 3 further water molecules", "context": "The cluster is a free molecule that stands for one site of InAs, with no lattice to hold it. A metal starts with at most four neighbours here, fewer than it has in many solids, and so may react far more easily than its film. Its levels include its uptake of water, which is taken to be fast, so they aren't like for like with a nonmetal's. It can take up only the case's own few waters, which it shares with any second metal, so it may still have too few. The etchant is met in TMAH, KOH and ammonia baths. Clusters and etchants are crossed systematically, so this needn't be a workable etch, and one step's rate isn't a film's etch rate.", "cluster_smiles": "[OH][In:1]([OH])(<-[OH2])[AsH2:2]", "etchant_smiles": "[OH-:3]", "numbered_atoms": "1 is the centre, 2 leaves it, and 3 or an atom like it attacks. Protons on N, O, S and halogens are free to move, so the names are of the starting forms.", "total_charge": -1, "method": {"search": "A learned potential (OrbMol-v2), with a correction for the solvent that we fitted to DFT, searched at random for the complexes, intermediates and saddles, with protons passing directly or by way of the other molecules. It kept only paths on which the named etchant breaks the named bond, though a water may bind the centre too, and which leave the cluster's other bonds whole. So an attack by another of the molecules, on another bond or on a capping group may be faster. Most of that search ran on a quicker network that we taught to copy the potential, which then refined the lowest. A second search tried more of the waters on each metal, and other ways of sharing them and their protons, at the minima and saddles of the likelier paths, and a third did so again at those that then seemed to decide the barrier. DFT converged those that seemed clearly lower, and ωB97M-V chose among them. B3LYP-D4 binds each of a metal's ligands about 10 kJ/mol more weakly than ωB97M-V. That, and its liking for H₃O⁺, were then allowed for in choosing those forms, the paths and the side wells. All structures are closed shells, so no path by way of radicals, or of the solid's own electrons and holes, was searched.", "structures_and_vibrations": "B3LYP-D4 in PySCF, in a C-PCM continuum of water with SMD's radii (but at least 2 Å for metals), then converged the lowest candidates, followed each saddle downhill to both its ends by relaxations in short steps, and gave the vibrations, by differences of its forces. Its basis is def2-SVP on H to F, and def2-TZVP on heavier atoms without the main groups' f functions, with diffuse functions on N, chalcogens and halogens. Every structure, vibration and energy here is from DFT or beyond. ", "energies": "Final energies are single points by PySCF, in the def2-TZVPD basis with density fitting, in SMD's continuum of water at 25 °C, with SMD18's radii for Br and I and at least 2 Å for each metal. Elements past Kr have def2's scalar-relativistic core potentials, and there is no other relativity, no spin–orbit coupling and no counterpoise correction. The second continuum is C-PCM, with 1.2 times the van der Waals radii (1.32 Å for H, and at least 2.4 Å for metals) and no surface tensions. The values in a vacuum are on the same structures. There most ions with two or more negative charges don't bind their last electrons, which only the basis holds in. CCSD(T) is a composite estimate of its basis limit in a vacuum, with ωB97M-V's solvation energy added: Hartree–Fock in quadruple zeta, MP2's correlation extrapolated from triple and quadruple zeta (both by PySCF), and Psi4's DLPNO-CCSD(T) less its local MP2 in triple zeta, with its normal cut-offs, but for a tight one on pairs and looser ones on triples. The bases are jun-cc-pV(n+d)Z for H, B to F and Al to Cl, cc-pwCVnZ for the d block, and aug-cc-pwCVnZ less its highest diffuse shell for the heavier p block, with core potentials from Cu on. The d block's outer cores and the heavier p block's d shells are correlated, and other cores are frozen. On 14 small reactions of ours, the local approximation was 0.014 eV (0.6% of their mean size) from canonical CCSD(T) on average, and at most 0.04 eV (3%), and bound every complex a little too weakly.", "charges_and_bond_orders": "Charges, Wiberg's bond orders (both in intrinsic atomic orbitals) and frontier levels are ωB97M-V's in SMD. Atoms are numbered by their lines in that point's own structure, and angles are in degrees.", "free_energies": "A free energy adds to each method's energy the zero-point and thermal terms of a rigid rotor and harmonic oscillator, with Grimme's free-rotor entropy for soft modes, at 1 mol/L. Each state is the lowest arrangement that was found for it, with no symmetry number or entropy of conformers, so values are for one bond. Changes of conformer and of hydrogen bonds, the moves of protons away from an intermediate's centre or within the reactants' and products' complexes, and a metal's uptake of water are all taken to be fast.", "barriers_and_rates": "The barrier is the largest rise in free energy along the path, from the separate reactants, their complex, or any intermediate that is reached before that rise's top. B3LYP-D4, with estimated thermal terms, judges which minima off the path are so reached. But where such a minimum seemed deep enough to raise the barrier, and its way in lay within about 30 kJ/mol of that top, ωB97M-V at 25 °C settles it for all methods. Every method's barrier is along the path that is lowest by ωB97M-V, which needn't be its own lowest. Rates are Eyring's, with no tunnelling or recrossing. The continuum is that of pure water at 25 °C at every temperature, which is a rough stand-in for a hot or concentrated bath, and its own entropy is counted in the energy. Bringing molecules together costs a gas's entropy here, so a barrier from the separate reactants probably grows too fast with temperature, by roughly 15 kJ/mol in 100 K, and these rates give no reliable activation energy."}, "known_errors": "These calculations missed their check against measurements, in every method. On 31 measured rates of molecules in water, ωB97M-V's barriers are 13 kJ/mol (17%) off on average, which is over a hundredfold in rate. It orders 49 of 53 clearly different pairs of molecules' rates rightly, but its differences are about as far off as the measured ones are large. Against 19 etch rates of Si, Ge and their compounds, each taken as one site's barrier, it's 27 kJ/mol (30%) off, and orders only 16 of 21 clear pairs rightly, so it doesn't predict selectivities. Its 22 activation energies are 30 kJ/mol (51%) too low on average. No molecule tested an oxidation, fluoride's attack on Si, or any bond of Si or Ge but Si–O, and nothing tested HfO₂, ZrO₂, a low-k film or any III–V compound but AlN. For metals, ωB97M-V's barriers are 15 kJ/mol (29%) too low on average for eight exchanges on dissolved Al and Ga. Against nine etch rates of metals' oxides they are 44 (54%) too low, and order only 8 of 14 clear pairs rightly. Water's own path also runs in such a bath, so a barrier above water's doesn't mean that this etchant slows the step. In our own tests, three new searches in place of the one, with an earlier and less thorough way of following them up, moved 102 barriers by 4 kJ/mol (6%) on average, 13 of them by over 10, and by at most 26. Converging and vibrating the structures again in a triple-zeta basis on every atom moved 21 smaller cases' barriers by 1.2 kJ/mol (1.4%) on average, and by at most 4. The forces leave out the grid's response. Adding it, on a finer grid, moved 34 structures' free energies by 0.3 kJ/mol on average (0.4% of a typical barrier), and by at most 3.", "separate_reactants": {"about": "The zero of every level is the cluster alone at 1 mol/L, and the etchant together with its waters at 1 mol/L, each in the continuum. Its metal has taken up no more water there, so the other levels include any that it then binds.", "cluster": {"centre": "In2", "centre's_charge": 1.33, "centre's_neighbours": [{"atoms": "In2–As5", "group": "AsH₂, which leaves", "length_ang": 2.59, "bond_order": 0.94, "charge": -0.16}, {"atoms": "In2–O1", "group": "OH", "length_ang": 2.078, "bond_order": 0.55, "charge": -1.02, "hydrogen_bonds_accepted": 0, "angle_from_the_leaving_atom": 128}, {"atoms": "In2–O3", "group": "OH₂", "length_ang": 2.346, "bond_order": 0.23, "charge": -0.73, "hydrogen_bonds_accepted": 0, "angle_from_the_leaving_atom": 106}, {"atoms": "In2–O4", "group": "OH", "length_ang": 2.08, "bond_order": 0.55, "charge": -1.02, "hydrogen_bonds_accepted": 0, "angle_from_the_leaving_atom": 128}], "highest_filled_eV": -8.872, "lowest_empty_eV": 0.272}, "etchant_with_its_waters": {"molecules": "OH⁻ + 3 H₂O", "highest_filled_eV": -9.85}}, "mechanism": "hydrolysis, in which the metal's uptake of water isn't counted as a step of its own", "lowest_path_found": [{"point": "the reactants' complex", "molecules": "AsInH₅O₃⁻ + 4 H₂O", "free_energy_at_25_C_kJ_per_mol": {"ωB97M-V": -35.9, "PBE0-D3(BJ)": -38.3, "r²SCAN-D4": -42.3, "LC-ωPBE-D3(BJ)": -32.7, "CCSD(T)": -36.9, "ωB97M-V in C-PCM": -60.3}, "energy_without_thermal_terms_by_ωB97M-V_kJ_per_mol": -117.1, "centre": "In2", "centre's_charge": 1.3, "centre's_neighbours": [{"atoms": "In2–As5", "group": "AsH₂, which leaves", "length_ang": 2.605, "bond_order": 0.92, "charge": -0.2}, {"atoms": "In2–O1", "group": "OH", "length_ang": 2.114, "bond_order": 0.49, "charge": -0.97, "hydrogen_bonds_accepted": 1, "angle_from_the_leaving_atom": 119}, {"atoms": "In2–O3", "group": "OH", "length_ang": 2.113, "bond_order": 0.49, "charge": -0.96, "hydrogen_bonds_accepted": 1, "angle_from_the_leaving_atom": 122}, {"atoms": "In2–O8", "group": "OH", "length_ang": 2.138, "bond_order": 0.45, "charge": -0.91, "hydrogen_bonds_accepted": 2, "angle_from_the_leaving_atom": 114}]}, {"point": "saddle 1", "what": "Between the two ends of its descents, In2–As5 breaks.", "unstable_mode_per_cm": "54i", "that_mode_mostly_changes": ["In2–As5"], "free_energy_at_25_C_kJ_per_mol": {"ωB97M-V": 65.0, "PBE0-D3(BJ)": 72.0, "r²SCAN-D4": 57.0, "LC-ωPBE-D3(BJ)": 70.5, "CCSD(T)": 69.1, "ωB97M-V in C-PCM": 37.1}, "energy_without_thermal_terms_by_ωB97M-V_kJ_per_mol": -11.8, "centre": "In2", "centre's_charge": 1.51, "centre's_neighbours": [{"atoms": "In2–As5", "group": "AsH₂, which leaves", "length_ang": 3.623, "bond_order": 0.16, "charge": -0.62}, {"atoms": "In2–O1", "group": "OH", "length_ang": 2.08, "bond_order": 0.56, "charge": -1.02, "hydrogen_bonds_accepted": 0, "angle_from_the_leaving_atom": 158}, {"atoms": "In2–O3", "group": "OH₂", "length_ang": 2.361, "bond_order": 0.23, "charge": -0.74, "hydrogen_bonds_accepted": 0, "angle_from_the_leaving_atom": 63}, {"atoms": "In2–O4", "group": "OH", "length_ang": 2.095, "bond_order": 0.51, "charge": -0.95, "hydrogen_bonds_accepted": 1, "angle_from_the_leaving_atom": 74}, {"atoms": "In2–O8", "group": "OH₂", "length_ang": 2.308, "bond_order": 0.27, "charge": -0.76, "hydrogen_bonds_accepted": 0, "angle_from_the_leaving_atom": 113}, {"atoms": "In2–O9", "group": "OH", "length_ang": 2.095, "bond_order": 0.51, "charge": -0.94, "hydrogen_bonds_accepted": 1, "angle_from_the_leaving_atom": 74}]}, {"point": "intermediate 1", "what": "an intermediate with the bond broken, and no new group other than water on the metal", "molecules": "InH₇O₅ + AsH₂⁻ + 2 H₂O", "free_energy_at_25_C_kJ_per_mol": {"ωB97M-V": 61.5, "PBE0-D3(BJ)": 68.7, "r²SCAN-D4": 55.2, "LC-ωPBE-D3(BJ)": 65.0, "CCSD(T)": 64.2, "ωB97M-V in C-PCM": 37.4}, "energy_without_thermal_terms_by_ωB97M-V_kJ_per_mol": -18.2, "centre": "In2", "centre's_charge": 1.56, "centre's_neighbours": [{"atoms": "In2–As5", "group": "AsH₂, which leaves", "length_ang": 4.134, "bond_order": 0.06, "charge": -0.65}, {"atoms": "In2–O1", "group": "OH", "length_ang": 2.062, "bond_order": 0.59, "charge": -1.0, "hydrogen_bonds_accepted": 0, "angle_from_the_leaving_atom": 147}, {"atoms": "In2–O3", "group": "OH", "length_ang": 2.083, "bond_order": 0.51, "charge": -0.95, "hydrogen_bonds_accepted": 1, "angle_from_the_leaving_atom": 72}, {"atoms": "In2–O4", "group": "OH", "length_ang": 2.086, "bond_order": 0.52, "charge": -0.96, "hydrogen_bonds_accepted": 1, "angle_from_the_leaving_atom": 64}, {"atoms": "In2–O8", "group": "OH₂", "length_ang": 2.326, "bond_order": 0.25, "charge": -0.74, "hydrogen_bonds_accepted": 0, "angle_from_the_leaving_atom": 123}, {"atoms": "In2–O9", "group": "OH₂", "length_ang": 2.304, "bond_order": 0.26, "charge": -0.75, "hydrogen_bonds_accepted": 0, "angle_from_the_leaving_atom": 52}]}, {"point": "saddle 2", "what": "Between the two ends of its descents, H22 moves from O9 to As5.", "unstable_mode_per_cm": "1264i", "that_mode_mostly_changes": ["O9–H22", "As5–H22"], "free_energy_at_25_C_kJ_per_mol": {"ωB97M-V": 74.5, "PBE0-D3(BJ)": 77.6, "r²SCAN-D4": 57.1, "LC-ωPBE-D3(BJ)": 75.0, "CCSD(T)": 76.7, "ωB97M-V in C-PCM": 50.0}, "energy_without_thermal_terms_by_ωB97M-V_kJ_per_mol": 5.4, "centre": "In2", "centre's_charge": 1.55, "centre's_neighbours": [{"atoms": "In2–As5", "group": "AsH₂, which leaves", "length_ang": 4.059, "bond_order": 0.05, "charge": -0.38}, {"atoms": "In2–O1", "group": "OH", "length_ang": 2.073, "bond_order": 0.58, "charge": -1.01, "hydrogen_bonds_accepted": 0, "angle_from_the_leaving_atom": 149}, {"atoms": "In2–O3", "group": "OH", "length_ang": 2.094, "bond_order": 0.5, "charge": -0.96, "hydrogen_bonds_accepted": 1, "angle_from_the_leaving_atom": 75}, {"atoms": "In2–O4", "group": "OH", "length_ang": 2.099, "bond_order": 0.5, "charge": -0.96, "hydrogen_bonds_accepted": 1, "angle_from_the_leaving_atom": 66}, {"atoms": "In2–O8", "group": "OH₂", "length_ang": 2.374, "bond_order": 0.23, "charge": -0.75, "hydrogen_bonds_accepted": 0, "angle_from_the_leaving_atom": 125}, {"atoms": "In2–O9", "group": "OH₂", "length_ang": 2.201, "bond_order": 0.36, "charge": -0.85, "hydrogen_bonds_accepted": 0, "angle_from_the_leaving_atom": 48}], "other_changing_bonds": [{"atoms": "As5–H22", "length_ang": 1.804, "bond_order": 0.55}, {"atoms": "O9–H22", "length_ang": 1.273, "bond_order": 0.38}]}, {"point": "the products' complex", "molecules": "InH₄O₄⁻ + AsH₃ + 3 H₂O", "free_energy_at_25_C_kJ_per_mol": {"ωB97M-V": 9.3, "PBE0-D3(BJ)": 20.1, "r²SCAN-D4": 11.0, "LC-ωPBE-D3(BJ)": 7.0, "CCSD(T)": 7.1, "ωB97M-V in C-PCM": 0.1}, "energy_without_thermal_terms_by_ωB97M-V_kJ_per_mol": -52.6, "centre": "In2", "centre's_charge": 1.56, "centre's_neighbours": [{"atoms": "In2–As5", "group": "AsH₃, which leaves", "length_ang": 3.978, "bond_order": 0.06, "charge": 0.13}, {"atoms": "In2–O1", "group": "OH", "length_ang": 2.073, "bond_order": 0.58, "charge": -1.01, "hydrogen_bonds_accepted": 0}, {"atoms": "In2–O3", "group": "OH", "length_ang": 2.086, "bond_order": 0.53, "charge": -0.96, "hydrogen_bonds_accepted": 1}, {"atoms": "In2–O4", "group": "OH", "length_ang": 2.082, "bond_order": 0.52, "charge": -0.96, "hydrogen_bonds_accepted": 1}, {"atoms": "In2–O6", "group": "OH", "length_ang": 2.088, "bond_order": 0.51, "charge": -0.95, "hydrogen_bonds_accepted": 1}], "imaginary_modes_counted_as_real_per_cm": ["19i", "9i"]}], "barrier": {"at_25_C_kJ_per_mol": {"ωB97M-V": 110.5, "PBE0-D3(BJ)": 115.8, "r²SCAN-D4": 99.4, "LC-ωPBE-D3(BJ)": 107.7, "CCSD(T)": 113.6, "ωB97M-V in C-PCM": 110.3}, "range_over_the_methods_kJ_per_mol": 16.4, "that_range_as_percent_of_ωB97M-V's_barrier": 15, "by_ωB97M-V_it_runs": "from the reactants' complex to saddle 2", "its_parts_by_ωB97M-V_kJ_per_mol": {"energy_in_a_vacuum": 102.3, "the_continuum": 20.2, "zero_point_energy": -14.4, "thermal_enthalpy": -1.5, "minus_T_times_entropy": 3.9}, "the_same_rise_by_the_structures'_B3LYP-D4_kJ_per_mol": 129.0}, "rates": [{"celsius": 25, "barrier_by_ωB97M-V_kJ_per_mol": 110.5, "log10_of_the_rate_per_second_with_1_mol_per_L_of_etchant": {"ωB97M-V": -6.6, "PBE0-D3(BJ)": -7.5, "r²SCAN-D4": -4.6, "LC-ωPBE-D3(BJ)": -6.1, "CCSD(T)": -7.1, "ωB97M-V in C-PCM": -6.5}}, {"celsius": 80, "barrier_by_ωB97M-V_kJ_per_mol": 110.9, "log10_of_the_rate_per_second_with_1_mol_per_L_of_etchant": {"ωB97M-V": -3.5, "PBE0-D3(BJ)": -4.3, "r²SCAN-D4": -1.9, "LC-ωPBE-D3(BJ)": -3.1, "CCSD(T)": -4.0, "ωB97M-V in C-PCM": -3.5}}], "another_path": {"mechanism": "hydrolysis, in which the metal's uptake of water isn't counted as a step of its own", "points": ["the reactants' complex", {"point": "saddle 3", "what": "Between the two ends of its descents, In2–O4 forms, In2–As5 breaks and H12 moves from O4 to As5.", "unstable_mode_per_cm": "1249i", "that_mode_mostly_changes": ["O4–H12", "As5–H12"], "free_energy_at_25_C_kJ_per_mol": {"ωB97M-V": 77.8, "PBE0-D3(BJ)": 72.8, "r²SCAN-D4": 60.9, "LC-ωPBE-D3(BJ)": 73.5, "CCSD(T)": 77.9, "ωB97M-V in C-PCM": 53.4}, "energy_without_thermal_terms_by_ωB97M-V_kJ_per_mol": 15.5, "centre": "In2", "centre's_charge": 1.59, "centre's_neighbours": [{"atoms": "In2–As5", "group": "AsH₂, which leaves", "length_ang": 4.015, "bond_order": 0.05, "charge": -0.4}, {"atoms": "In2–O1", "group": "OH", "length_ang": 2.081, "bond_order": 0.52, "charge": -0.95, "hydrogen_bonds_accepted": 1, "angle_from_the_leaving_atom": 79}, {"atoms": "In2–O3", "group": "OH", "length_ang": 2.075, "bond_order": 0.54, "charge": -0.94, "hydrogen_bonds_accepted": 1, "angle_from_the_leaving_atom": 155}, {"atoms": "In2–O4", "group": "OH₂", "length_ang": 2.125, "bond_order": 0.42, "charge": -0.85, "hydrogen_bonds_accepted": 0, "angle_from_the_leaving_atom": 49}, {"atoms": "In2–O9", "group": "OH", "length_ang": 2.061, "bond_order": 0.6, "charge": -1.0, "hydrogen_bonds_accepted": 0, "angle_from_the_leaving_atom": 87}], "other_changing_bonds": [{"atoms": "O4–H12", "length_ang": 1.256, "bond_order": 0.39}, {"atoms": "As5–H12", "length_ang": 1.816, "bond_order": 0.53}]}, "the products' complex"], "barrier_at_25_C_kJ_per_mol": {"ωB97M-V": 113.7, "PBE0-D3(BJ)": 111.1, "r²SCAN-D4": 103.2, "LC-ωPBE-D3(BJ)": 106.2, "CCSD(T)": 114.8, "ωB97M-V in C-PCM": 113.7}}, "net_reaction": {"about": "That bond's reaction with the neutral reagent, between separate molecules in the continuum with no explicit water, each at 1 mol/L but for water, which is pure. Against eight measured equilibria, ωB97M-V's net reactions are 28 kJ/mol (109%) too favourable for the four in which HF replaces a borate's OH, and 6 (47%) off on average for the rest.", "smiles": "O + [OH][In]([OH])(<-[OH2])[AsH2] >> [AsH3] + [OH][In]([OH])([OH])<-[OH2]", "free_energy_at_25_C_kJ_per_mol": {"ωB97M-V": 39.3, "PBE0-D3(BJ)": 50.1, "r²SCAN-D4": 41.3, "LC-ωPBE-D3(BJ)": 35.0, "CCSD(T)": 39.5, "ωB97M-V in C-PCM": 41.1}, "energy_without_thermal_terms_by_ωB97M-V_kJ_per_mol": 62.0}, "other_saddles_or_held_points": {"about": "These are the structures' own B3LYP-D4 energies, with no thermal terms, above the reactants' complex. None is on the paths above.", "list": [{"between": ["the products' complex", "an intermediate with the bond whole, and no new group other than water on the metal"], "is_a_saddle": true, "energy_kJ_per_mol": 79.2, "changing_bonds_ang": ["In–As 3.53"]}, {"between": ["the reactants' complex", "an intermediate with the bond whole, and no new group other than water on the metal"], "is_a_saddle": true, "energy_kJ_per_mol": 147.6, "changing_bonds_ang": ["In–O 2.49", "As–H 1.59", "O–H 1.59"]}]}, "starts_in_the_search": 9505, "series": ["In(OH)₂(H₂O) bound to an element of group V, in which what changes is the group that leaves", "M(OH)₂(H₂O)–AsH₂, in which what changes is the element M", "In(OH)₂(H₂O)–AsH₂ with each etchant"], "structures_ang": {"the separate cluster": ["O -0.539 2.284 -0.703", "In -0.107 0.570 0.389", "O -0.529 -0.839 -1.438", "O -1.982 0.349 1.265", "As 2.180 -0.184 1.342", "H 0.273 2.638 -1.095", "H -0.407 -1.780 -1.226", "H -1.444 -0.767 -1.762", "H -1.946 -0.334 1.951", "H 2.767 -0.292 -0.064", "H 1.734 -1.646 1.341"], "the reactants' complex": ["O 2.121 0.876 -0.374", "In 0.825 -0.517 -1.295", "O 0.972 -1.899 0.297", "O 1.102 1.519 2.029", "As 1.242 -1.213 -3.770", "O -2.616 -0.376 1.081", "O -0.231 -0.906 2.462", "O -1.092 0.371 -0.964", "O -0.925 2.707 0.452", "H 2.188 1.673 -0.920", "H 0.626 -2.761 0.022", "H 0.627 0.691 2.275", "H 1.530 1.292 1.155", "H 0.165 -2.295 -3.705", "H 2.344 -2.192 -3.372", "H -3.054 0.434 1.381", "H -1.127 -0.710 2.109", "H 0.227 -1.336 1.683", "H -2.080 -0.097 0.281", "H -1.578 0.415 -1.801", "H -0.247 2.416 1.101", "H -1.019 1.910 -0.128"], "saddle 1": ["O 1.601 2.517 -0.704", "In 0.393 0.835 -0.514", "O -0.936 1.319 -2.404", "O -1.176 1.325 0.785", "As -2.294 -1.480 -1.256", "O -0.314 0.495 3.141", "O 2.345 -2.251 0.280", "O 1.659 0.179 1.301", "O 1.261 -0.736 -1.595", "H 1.324 3.027 -1.480", "H -1.516 0.511 -2.249", "H -0.774 -0.320 3.390", "H -1.933 0.797 0.478", "H -1.321 -1.817 -0.120", "H -3.247 -0.760 -0.291", "H -0.763 0.806 2.296", "H 1.922 -1.791 -0.507", "H -1.514 2.085 -2.245", "H 1.064 0.167 2.094", "H 1.947 -0.756 1.140", "H 0.537 -1.188 -2.057", "H 1.733 -2.964 0.518"], "intermediate 1": ["O 2.754 1.064 -1.829", "In 1.157 0.363 -0.729", "O 0.622 -1.646 -0.862", "O 0.300 1.565 0.744", "As -2.952 0.139 -0.333", "O 0.576 -0.243 2.739", "O -0.892 -2.148 1.306", "O 2.617 -0.269 0.967", "O -0.464 0.923 -2.267", "H 2.429 1.406 -2.676", "H 0.058 -1.778 -1.639", "H 0.031 -0.975 2.362", "H -0.629 1.716 0.503", "H -2.860 1.349 0.605", "H -4.299 0.604 -0.899", "H 0.358 0.518 2.135", "H -1.724 -1.686 1.081", "H -0.330 -2.008 0.491", "H 3.035 -1.129 0.804", "H 2.016 -0.397 1.753", "H -0.455 1.872 -2.479", "H -1.349 0.762 -1.778"], "saddle 2": ["O 2.744 1.114 -1.727", "In 1.079 0.347 -0.760", "O 0.642 -1.698 -0.855", "O 0.276 1.477 0.815", "As -2.963 0.106 -0.480", "O 0.599 -0.378 2.731", "O -0.882 -2.255 1.268", "O 2.610 -0.407 0.890", "O -0.519 0.818 -2.198", "H 2.462 1.539 -2.551", "H 0.084 -1.860 -1.631", "H 0.055 -1.106 2.349", "H -0.650 1.674 0.600", "H -2.932 1.382 0.365", "H -4.109 0.625 -1.352", "H 0.372 0.392 2.139", "H -1.720 -1.805 1.061", "H -0.318 -2.081 0.457", "H 2.038 -0.493 1.699", "H 3.273 0.267 1.113", "H -0.556 1.772 -2.384", "H -1.585 0.568 -1.549"], "the products' complex": ["O -3.048 1.241 0.083", "In -1.362 0.209 0.707", "O -1.542 -0.739 2.557", "O 0.176 1.601 0.884", "As 0.086 1.769 -2.653", "O -0.883 -1.341 -0.608", "O 2.333 -0.021 1.085", "O 1.684 -1.382 -1.277", "O 1.017 -1.611 3.012", "H -3.770 0.611 -0.063", "H -1.845 -0.104 3.225", "H 0.277 2.026 0.015", "H 1.586 0.637 1.038", "H -0.253 2.604 -3.884", "H -0.897 0.665 -3.017", "H 0.706 -1.380 -1.049", "H 1.524 -1.085 2.353", "H 2.224 -0.532 0.250", "H 1.765 -0.757 -2.013", "H 1.260 1.078 -3.338", "H -1.121 -2.189 -0.204", "H 0.083 -1.301 2.897"], "saddle 3": ["O -0.999 -1.201 -1.122", "In -0.484 -1.074 0.890", "O 1.113 -2.387 1.061", "O 0.236 0.894 1.243", "As -2.197 2.510 0.306", "O 3.055 -1.409 -0.488", "O -0.157 0.982 -2.399", "O 2.109 1.176 -0.789", "O -2.000 -1.463 2.230", "H -1.958 -1.309 -1.208", "H 1.411 -2.444 1.982", "H -0.724 1.622 0.890", "H 2.474 0.260 -0.747", "H -2.698 2.951 1.683", "H -3.090 1.267 0.304", "H 3.051 -1.937 -1.301", "H -0.696 1.714 -2.058", "H -0.517 0.170 -1.935", "H 1.374 1.127 -1.445", "H 0.958 1.074 0.586", "H -2.608 -0.707 2.225", "H 2.347 -1.816 0.092"]}, "run_times": ["search by a learned potential (OrbMol-v2) plus a model of solvation, 6 runs (11 to 22 atoms): 110 to 1,019 s each on 16 vCPUs (AMD EPYC, Intel Xeon).", "convergence of saddles, with the descents to their ends, by B3LYP-D4 in C-PCM water, in PySCF, 6 runs (22 atoms): 400 to 873 s each on 8 vCPUs (AMD EPYC, Intel Xeon).", "relaxation of the lowest candidates by B3LYP-D4 in C-PCM water, in PySCF, 4 runs (22 atoms): 302 to 1,427 s each on 8 vCPUs (AMD EPYC, Intel Xeon).", "vibrations by B3LYP-D4 in C-PCM water, in PySCF, 7 runs (22 atoms): 426 to 660 s each on 16 vCPUs (AMD EPYC).", "def2-TZVPD single points in PySCF, in four functionals in SMD water, and in ωB97M-V also in C-PCM and a vacuum, 13 runs (3 to 22 atoms): 18 to 870 s each on 4 vCPUs (AMD EPYC, Intel Xeon).", "relaxation of the lowest candidates by B3LYP-D4 in C-PCM water, in PySCF, 5 runs (3 to 11 atoms): 17 to 184 s each on 4 vCPUs (AMD EPYC, Intel Xeon).", "vibrations by B3LYP-D4 in C-PCM water, in PySCF, 5 runs (3 to 11 atoms): 7 to 252 s each on 4 vCPUs (AMD EPYC).", "search by a learned potential (OrbMol-v2) plus a model of solvation, 3 runs (3 to 10 atoms): 10 to 211 s each on 4 vCPUs (AMD EPYC)."]}